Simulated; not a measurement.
{"formula": "BaAg3Zn", "space_group": "P6_3/mmc", "property": "plasma frequency and Fermi velocity", "method": {"name": "r²SCAN", "program": "The DFT code and BoltzTraP2 26.3.1", "known_error": "In our tests on 28 metals, its plasma frequencies missed the measured ones by 13% in the median and were mostly too high, most of all in the magnets Fe and FeSn, at 1.7 and 2.6 times the measured."}, "notes": ["BoltzTraP2 interpolated the bands from 8401 irreducible k-points. The sums over the Fermi surface are at 300 K, without spin–orbit coupling. The plasma frequency is Drude's, unscreened. All electrons are taken to have one mean free path λ, which isn't calculated. Correlations that make electrons heavier are left out."], "values": {"plasma_frequency_eV": 4.54, "rms_fermi_velocity_1e5_m_per_s": 6.54, "resistivity_times_mean_free_path_1e-16_ohm_m2": 17.3, "lowest_plasma_frequency_eV": 4.5, "highest_plasma_frequency_eV": 4.62, "resistivity_times_mean_free_path_along_best_axis_1e-16_ohm_m2": 17.2, "resistivity_times_mean_free_path_along_worst_axis_1e-16_ohm_m2": 17.4}, "structure": {"cell": {"a": 6.741, "c": 6.014}, "sites": [["Ba", "2c", "1/3", "2/3", 0.25], ["Ag", "6h", 0.8087, 0.6174, 0.25], ["Zn", "2a", 0, 0, 0]], "relaxed_in": "r²SCAN", "starting_structure": "a calculated one from the Alexandria database"}, "ground_state": {"method": "r²SCAN", "program": "dft", "energy_above_hull_meV_per_atom": 102, "magnetic_order": "none"}, "notes_on_the_results": {"notes": ["The plasma frequency is 4.50 eV in the ab plane and 4.62 along c, with a root mean square of 4.54. On their own k-mesh, these sums have 0.44 states per eV and atom at the Fermi level.", "The resistivity times λ is 17.2 × 10⁻¹⁶ Ω m² in the ab plane and 17.4 along c, with a harmonic mean of 17.3."]}, "run_times": {"this_property": ["r²SCAN single point with band energies (10 atoms, 252 k-points, bands at 40 k-points): 14 s on 4 vCPUs (Intel Xeon).", "r²SCAN single point with band energies, 22 runs (10 atoms, 252 k-points): from 11 s (bands at 192 k-points) to 98 s (bands at 1,050 k-points) on 16 vCPUs, summing to 14 min.", "BoltzTraP2, band interpolation and Boltzmann transport, 6 runs (10 atoms, 4 bands): from 6 s (40 irreducible k-points) to 95 s (3,080 irreducible k-points) on 4 vCPUs (AMD EPYC), summing to 2.4 min.", "BoltzTraP2, band interpolation and Boltzmann transport (10 atoms, 4 bands, 8,401 irreducible k-points): 6.6 min on 32 vCPUs (Intel Xeon).", "Together these used 7.4 vCPU-hours."]}}